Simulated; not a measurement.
{"formula": "PaTcPO", "space_group": "P4/nmm", "property": "Bader charges", "method": {"name": "r²SCAN, with Bader's analysis of the density", "program": "our DFT code", "known_error": "In our tests on over 100 crystals, our DFT code's and VASP's mean charges of an element differed by 0.01 e in the median, and by about 0.3 e at most, in perchlorates, where our DFT code's match a calculation with all the electrons."}, "notes": ["A Bader charge is not an oxidation state: in a salt it's usually smaller, and in an alloy it also counts how the atoms share the space.", "Our own script averages the atoms' charges, and gives any maximum of the density on a bond between two like atoms of a non-metal or metalloid to those atoms.", "Electrons between the atoms, as in an electride, count as an atom's unless the density has a maximum there.", "The values leave out spin–orbit coupling.", "The remaining notes are on the crystal's structure and ground state.", "Few compounds of Pa have been made, so a missing competing phase is likelier than usual.", "A partly filled 5f shell has several states in r²SCAN, and a calculation can end in one that is up to 0.1 eV per atom above the lowest, with another gap and another ranking of the magnetic orders. In our tests, r²SCAN's volumes for metals with moments on uranium, plutonium or americium ran from 6% too small to 15% too large.", "The ground state's moments on protactinium are the spins alone, without the orbital moments that spin–orbit coupling brings. The real moments on protactinium, and their order, may be quite different, and in many such metals they vanish.", "DFT can miss strong correlation in the 5f bands of protactinium, so the real states at the Fermi level may be quite different.", "r²SCAN can give a metal moments that are too large, or that the real one lacks, and can choose the wrong order."], "structure": {"origin_choice": 2, "cell": {"a": 4.027, "c": 7.571}, "sites": [["Pa", "2c", 0.25, 0.25, 0.3326], ["Tc", "2a", 0.75, 0.25, 0], ["P", "2c", 0.25, 0.25, 0.8425], ["O", "2b", 0.75, 0.25, 0.5]], "relaxed_in": "r²SCAN", "starting_structure": "a calculated one from the Alexandria database"}, "values": {"mean_charges_e": {"Pa": 2.27, "Tc": -0.04, "P": -0.91, "O": -1.33}, "mean_basin_volumes_Å3": {"Pa": 17.9, "Tc": 15.0, "P": 17.1, "O": 11.3}}, "ground_state": {"method": "r²SCAN", "program": "our DFT code", "energy_above_hull_meV_per_atom": 10, "magnetic_order": "ferromagnetic"}, "notes_on_the_results": {"notes": ["The remaining notes are on the crystal's structure and ground state.", "Spin–orbit coupling takes the ground state's density of states at the Fermi level from 0.40 to 0.50 per eV per atom."]}, "run_times": {"this_property": ["Our DFT code, r²SCAN single point with Bader charges (8 atoms, 784 k-points, spin-polarised): 66 s on 4 vCPUs (AMD EPYC)."]}}